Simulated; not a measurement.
{"formula": "ZnSe", "space_group": "F-43m", "property": "the gap in a hybrid whose exact exchange follows the crystal's screening at every distance", "method": {"name": "a range-separated dielectric-dependent hybrid, starting from the crystal as relaxed in r²SCAN", "program": "dft", "run_in": "DD-RSH-CAM with spin–orbit coupling", "in_general": "DD-RSH-CAM (Chen et al., 2018, Phys. Rev. Materials 2, 073803) has full exact exchange at short range, and at long range a share 1/ε∞, by r²SCAN. Elements beyond Ni bring spin–orbit coupling, except beside some lanthanides. Zero-point motion is omitted. On 37 semiconductors without O or Cu, at measured cells, its mean error was 0.16 eV, and plain HSE06's 0.22. Many oxides' gaps are 0.5 to 1 eV too wide. The DFT code gives the permittivity, the screening and the levels. Our own scripts fit the range, and find the band edges, taking levels between the k-mesh's points from a like hybrid of shorter range."}, "notes": ["The DFT code calculated the crystal as relaxed in r²SCAN, with no atom moved, and made its orbitals self-consistent in the dielectric-dependent hybrid DD-RSH-CAM. Here its share of exact exchange falls from 100% at short range to 15.6% at long range, and the rest is PBE's. The share is half way down when two electrons are 0.39 Å apart.", "The share at long range is the inverse of the electronic permittivity, which by perturbation theory in r²SCAN is 6.41."], "structure": {"cell": {"a": 5.666}, "sites": [["Zn", "4a", 0, 0, 0], ["Se", "4c", 0.25, 0.25, 0.25]], "relaxed_in": "r²SCAN", "starting_structure": "a measured one from the Crystallography Open Database"}, "values": {"band_gap_by_DD-RSH-CAM_in_eV": 2.91, "excess_of_the_least_direct_gap_over_the_band_gap_by_DD-RSH-CAM_in_eV": 0, "electronic_permittivity_by_r²SCAN": 6.41, "inverse_range_of_the_screening_in_Å⁻¹": 1.22}, "notes_on_the_results": {"notes": ["The inverse range, μ = 1.22 Å⁻¹, is fitted to the screening, as calculated at 180 wavevectors in the random-phase approximation on r²SCAN's bands.", "Band gap in DD-RSH-CAM, with spin–orbit coupling: 2.91 eV, direct, at Γ. Without the coupling the band gap is 3.06 eV."]}, "run_times": {"this_calculation": ["r²SCAN DFPT permittivity and Born charges with their ground state (2 atoms, 7×7×7 k-mesh, 8×8×8 k-mesh for the field's response in a reduced basis): 30 s on 4 vCPUs (Intel Xeon 6975P-C).", "RPA@r²SCAN dielectric matrix at one q-point with its ground state (2 atoms, 2×2×2 k-mesh, 408 empty bands, 150 eV screening cutoff): 3 s on 4 vCPUs (Intel Xeon).", "DD-RSH-CAM single point (2 atoms, 6×6×6 k-mesh): 5 s on 16 vCPUs (Intel Xeon).", "r²SCAN+SOC single point with band energies (2 atoms, 5×5×5 k-mesh, with a search for the band edges over many further k-points): 7 s on 4 vCPUs (Intel Xeon 6975P-C).", "DD-RSH-CAM+SOC single point (2 atoms, 6×6×6 k-mesh): 15 s on 16 vCPUs (Intel Xeon).", "Together these used 8.0 vCPU-minutes."]}}